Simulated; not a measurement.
{"formula": "K3CaCe2S6", "space_group": "C2/m", "property": "band gap", "method": {"name": "HSE06, without phonons or spin–orbit coupling", "program": "dft", "known_error": "We have no test on such magnets, and in our tests on 44 magnetic insulators of 3d metals HSE06 missed the measured gap by 0.7 eV on average."}, "notes": ["Whether the gap is direct is judged in the zone of the magnetic cell, which is twice as large as the crystal's primitive cell and folds its bands.", "The remaining notes are on the crystal's structure and ground state.", "r²SCAN leaves the 4f electron of trivalent Ce at the Fermi level, which can make an insulator a metal. A partly filled 4f shell has several states in r²SCAN, and a calculation can end in one that is up to 0.1 eV per atom above the lowest.", "r²SCAN+rVV10 can give a metal moments that are too large, or that the real one lacks, and can choose the wrong order."], "caution": "Some of these results are doubtful; see the notes after them.", "values": {"band_gap_eV": 0.31, "gap_type": "indirect, but nearly direct", "least_direct_gap_eV": 0.32, "sizes_of_the_largest_moments_within_atomic_spheres_μB": {"Ce": 0.63}}, "structure": {"cell": {"a": 7.174, "b": 12.417, "c": 7.617, "beta": 108.27}, "sites": [["K", "2a", 0, 0, 0], ["K", "4g", 0, 0.3364, 0], ["Ca", "2d", 0, 0.5, 0.5], ["Ce", "4h", 0, 0.1671, 0.5], ["S", "4i", 0.2277, 0, 0.706], ["S", "8j", 0.2395, 0.3292, 0.7067]], "relaxed_in": "r²SCAN+rVV10", "starting_structure": "a calculated one from the Alexandria database"}, "ground_state": {"method": "r²SCAN+rVV10", "program": "dft", "energy_above_hull_meV_per_atom": 0, "band_gap_eV": 0.0, "magnetic_order": "antiferromagnetic", "kind_of_order_is_decided_in_this_method": false}, "notes_on_the_results": {"notes": ["HSE06's state is the lower of two that were found with the d or f orbitals filled differently, by 12 meV per atom.", "The remaining notes are on the crystal's structure and ground state.", "The magnetic order is undecided, since the states that were compared may fill their orbitals differently.", "The ground state's Fermi level lies less than 0.1 eV above a gap of about 1.3 eV, with 2 electrons between them for every 24 atoms, and less than 0.1 eV below a gap of about 0.6 eV, with 2 holes between them for every 24 atoms."]}, "run_times": {"this_property": ["HSE06 single point with band energies, 3 runs (24 atoms, 18 k-points, spin-polarised): from 52 min (bands at 8 k-points) to 1.7 h (bands at 7 k-points) on 32 vCPUs (AMD EPYC), summing to 3.5 h.", "PBEsol+U single point, 2 runs (24 atoms, 4 k-points, spin-polarised): 56 to 81 s each on 4 vCPUs (AMD EPYC).", "PBEsol+U search for the lowest filling of the orbitals (24 atoms, 4 k-points, spin-polarised, light settings): 13 min on 4 vCPUs (AMD EPYC).", "Together these used 114 vCPU-hours."]}}